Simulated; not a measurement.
{"formula": "Fr3CoO3", "space_group": "P2_1/m", "property": "altermagnetism and spin splitting", "method": {"name": "r²SCAN+U+rVV10 (U = 2.3 eV on Co)", "program": "dft", "known_error": "Its classing of a given order agreed with a second analysis for all 137 antiferromagnets in our tests, so it is as sure as the calculated order and structure."}, "notes": ["These values belong to the calculated collinear order, which may well not be the real one, and another order would have others.", "In the calculated order, spins are opposed in half of the Co–Co pairs at 5.75 Å and in half at 5.96 Å. The real crystal's pattern can be another.", "The values leave out spin–orbit coupling.", "The remaining notes are on the crystal's structure and ground state.", "Nearly all the compounds of Fr from which the hull is built are copies of like elements' compounds, so a missing competing phase is likelier than usual.", "In our tests on oxides, the gap in r²SCAN with a U missed measured ones by 0.5 eV on average, and was about as often too wide as too narrow.", "r²SCAN+U+rVV10 can choose the wrong magnetic order, or give one to a crystal that really has none."], "values": {"is_altermagnet": false, "largest_spin_moment_within_a_sphere_μB": 2.65}, "structure": {"cell": {"a": 7.694, "b": 6.157, "c": 7.912, "beta": 101.52}, "sites": [["Fr", "2e", 0.0967, 0.25, 0.3051], ["Fr", "2e", 0.6244, 0.25, 0.4099], ["Fr", "2e", 0.6776, 0.25, 0.9192], ["Co", "2e", 0.2008, 0.25, 0.7792], ["O", "2e", 0.2932, 0.25, 1.002], ["O", "2e", 0.3573, 0.25, 0.6383], ["O", "2e", 0.9729, 0.25, 0.6828]], "relaxed_in": "r²SCAN+U+rVV10 (U = 2.3 eV on Co)", "starting_structure": "a guess, made by putting other elements into another crystal's structure, with its cell estimated from like compounds, by learned potentials and a fit to DFT's volumes"}, "ground_state": {"method": "r²SCAN+U+rVV10", "program": "dft", "energy_above_hull_meV_per_atom": 0, "magnetic_order": "antiferromagnetic"}, "notes_on_the_results": {"notes": ["It isn't an altermagnet, since a translation takes one spin's atoms to the other's, which makes the two spins' bands the same at every k-point. None of the orders that were searched is one."]}}